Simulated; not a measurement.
{"series": "interstitial O beside site 174 in a stack of nitrided SiO₂ on Si(110), and in stacks of the same bonding, by the channel's share of Ge", "what_changes": "the channel's share of Ge", "about": "These values are gathered from the members' own records, and the series may have further members that aren't given here. A pair of members is compared in the methods that have both. The methods disagree on it if two put it in opposite orders, each by more than any stated margin, and it's otherwise too close to tell if one is within that margin. Signs are counted likewise. A percentage is null where the mean size is within the margin. Agreement between methods doesn't show that they're right.", "quantities": [{"quantity": "the formation energy of charge 0, in eV, with atoms exchanged with their elements", "methods_and_checks": ["Plane-wave PAW DFT, with waves that fade out about a cutoff of 510 eV and end at 561, the one k-point (¼, ¼, ¼) and 0.01 eV of Gaussian smearing. The meta-GGA r²SCAN and the screened hybrid HSE06 each relaxed all the atoms, at a fixed lattice. Each cell is a periodic stack of 200 to 350 atoms or so, and a charge's images are corrected for in a model of layered dielectrics. Each charge has the lowest form that a search found near that site with the charge kept at the defect. Where a level lies outside the stack's gap, one of its charges is only metastable, and may lie several eV over a form that gives its carrier to the bands. A layer's band edges are calculated apart, in the same functional on a k-mesh, and lined up by the potential at its inner atoms. They are the bulk material's, and lack a thin layer's confinement, though a monolayer's are those of the lone sheet. A crystal's have r²SCAN's shift from spin–orbit coupling, which nothing else has, and a glass's lie in the tails of its bands. Against 10 measured levels of dangling bonds at Si and SiC under SiO₂, HSE06 was 0.58 eV off on average (28% of the gap). That failed our check, as it did no better between like cases than predicting no change. On Si its +1/0 levels were on average 0.31 eV too low (28%), and its 0/−1 levels 0.13 eV too high (12%). On SiC those of a C adatom over a second-layer C, which may not be the measured centre, were 2.01 eV too high (62%). Against 46 measured levels of main-group defects in bulk crystals, placed in the middle of such stacks' channels, HSE06 gave a value for 43, and was 0.13 eV off on average (7% of the gap). That missed our marks, but beat predicting no change between like cases. Against 24 measured levels of transition metals placed likewise, HSE06 was 0.18 eV off on average (13% of the gap). That passed our check. Against 9 measured levels in insulators, which are less surely assigned, HSE06 gave a value for 7, and was 0.54 eV off on average (8% of the insulator's calculated gap), mostly too low. That missed our marks, but beat predicting no change between like cases. Against 36 measured valence offsets at insulators, HSE06 was 0.73 eV off on average (36% of their size), mostly too low. That missed our marks, but beat predicting no change between like cases. HSE06's isotropic hyperfine couplings were a median of 22% from 9 measured ones. That missed our marks, but beat predicting no change between like cases."], "members": [{"member": "0%: interstitial O, 0.4 Å into the amorphous SiO₂ from interface 2, Si(110) under nitrided SiO₂ (started beside O174), from the valence edge of Si", "note": "In HSE06's charge 0 the added atom has displaced one of the stack's own, which leaves O200 as the interstitial. ", "HSE06": -3.83, "HISS": -4.21, "r²SCAN": -3.96}, {"member": "25%: interstitial O, 5.7 Å into the amorphous SiO₂ from interface 2, strained Si₀.₇₅Ge₀.₂₅(110) under nitrided SiO₂ (started beside O174), from the valence edge of Si₀.₇₅Ge₀.₂₅", "note": "A cell of twice the area moves HSE06's energy of charge −2 by +0.19 eV, so the values aren't converged to better than that.", "HSE06": 1.71, "HISS": 1.76, "r²SCAN": 1.63}], "agreement": {"margin": 0.05, "all methods": {"on_each_member's_sign": {"agree": 2, "disagree": 0}, "on_each_pair's_order": {"agree": 1, "disagree": 0}}, "HISS against HSE06": {"on_each_member's_sign": {"agree": 2, "disagree": 0}, "on_each_pair's_order": {"agree": 1, "disagree": 0}, "mean_difference": -0.165, "mean_absolute_difference_as_percent_of_the_mean_size": 7.8, "mean_absolute_difference_in_changes_between_members_as_percent_of_their_mean_size": 7.8}, "r²SCAN against HSE06": {"on_each_member's_sign": {"agree": 2, "disagree": 0}, "on_each_pair's_order": {"agree": 1, "disagree": 0}, "mean_difference": -0.105, "mean_absolute_difference_as_percent_of_the_mean_size": 3.8, "mean_absolute_difference_in_changes_between_members_as_percent_of_their_mean_size": 0.9}}}]}